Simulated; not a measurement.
{"formula": "La2HfPt4Si3", "space_group": "P-4m2", "property": "electric field gradients and quadrupole couplings", "method": {"name": "r²SCAN", "program": "dft", "known_error": "These runs use's own PAW data, which differ from the ground state's."}, "notes": ["The gradients are for atoms at rest. Vzz is the tensor's principal value of largest size. A coupling is the size of eQVzz/h, for the isotope's tabulated quadrupole moment Q (Stone, IAEA, INDC(NDS)-0833, 2021). A site's number counts its element's sites in the structure's order.", "Spin–orbit coupling is left out, which can move the gradients at and beside Hf and Pt. In our tests it moved some heavy elements' by next to nothing, and Bi's in Bi₂Se₃ by over half."], "caution": "Some of these results are doubtful; see the notes after them.", "structure": {"cell": {"a": 4.336, "c": 10.265}, "sites": [["La", "2g", 0, 0.5, 0.2607], ["Hf", "1a", 0, 0, 0], ["Pt", "1c", 0.5, 0.5, 0.5], ["Pt", "1d", 0, 0, 0.5], ["Pt", "2g", 0, 0.5, 0.8574], ["Si", "1b", 0.5, 0.5, 0], ["Si", "2g", 0, 0.5, 0.6224]], "relaxed_in": "r²SCAN", "starting_structure": "a calculated one from the Alexandria database"}, "values": {"sites": {"La": {"Vzz_1e21_V_per_m2": 9.47, "asymmetry": 0.03, "isotope": "139La", "quadrupole_coupling_size_MHz": 47.2, "highest_NQR_line_MHz": 10.1}, "Hf": {"Vzz_1e21_V_per_m2": 18.6, "asymmetry": 0.0, "isotope": "177Hf", "quadrupole_coupling_size_MHz": 1520, "highest_NQR_line_MHz": 326}, "Pt1": {"Vzz_1e21_V_per_m2": 3.93, "asymmetry": 0.0, "Vzz_axis": "along c"}, "Pt2": {"Vzz_1e21_V_per_m2": 1.46, "asymmetry": 0.0, "Vzz_axis": "along c"}, "Pt3": {"Vzz_1e21_V_per_m2": 19.6, "asymmetry": 0.54, "Vzz_axis": "at right angles to c"}, "Si1": {"Vzz_1e21_V_per_m2": 0.98, "asymmetry": 0.0}, "Si2": {"Vzz_1e21_V_per_m2": -0.96, "asymmetry": 0.7}}}, "ground_state": {"method": "r²SCAN", "program": "dft", "energy_above_hull_meV_per_atom": 67, "magnetic_order": "none"}, "notes_on_the_results": {"notes": ["At Pt2, a coarser mesh of k-points changes the gradient by 6%.", "By Löwdin's projections in the DFT code, Pt1's d orbitals hold 8.99 electrons, and dxy + dx²−y² − (dxz + dyz)/2 − dz² is +0.01, with z along the axis of Vzz; Pt2's d orbitals hold 8.99 electrons, and dxy + dx²−y² − (dxz + dyz)/2 − dz² is −0.02, with z along the axis of Vzz; Pt3's d orbitals hold 8.87 electrons, and dxy + dx²−y² − (dxz + dyz)/2 − dz² is +0.04, with z along the axis of Vzz. These counts move charge from anions to cations, so they compare only between sites with like neighbours, and to about 0.03 electron. A positive imbalance makes Vzz more positive, but uneven p orbitals, which aren't counted, often outweigh it.", "The gradient at Pt1, Pt2 and Pt3 is what is left of large parts that cancel.", "At La, Hf, Si1 and Si2, a coarser mesh of k-points may change the gradient by up to a quarter, or by 0.04 × 10²¹ V/m² where it is small.", "We haven't compared a gradient at Pt1, Pt2 and Pt3 with measurement, so the known error doesn't cover it."]}, "run_times": {"this_property": ["r²SCAN single point with electric field gradients (10 atoms, 2,048 k-points): 2.4 min on 4 vCPUs (Intel Xeon).", "r²SCAN single point with electric field gradients on a coarser k-mesh as a check (10 atoms, 968 k-points): 3.2 min on 4 vCPUs (Intel Xeon).", "r²SCAN single point (10 atoms, 486 k-points): 51 s on 4 vCPUs (AMD EPYC).", "Together these used 25 vCPU-minutes."]}}